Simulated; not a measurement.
{"step": "Co(tmeda)* → Co(CH3N(CH2)CH2CH2N(CH3)CH3)* + H*", "abbreviations": {"tmeda": "tetramethylethylenediamine, C6H16N2"}, "face": "CoSi₂(110)", "about": "Part of a network of reactions for the thermal atomic layer deposition of CoSi2 on itself. The slab was cut from the crystal at rev-vdW-DF2's lattice (a = 5.349 Å), and is 7.6 Å thick, with its lowest 60% of atoms held and Co and Si outermost. In rev-vdW-DF2 its surface energy is 16% above that of the lowest face that was tried, (111), at chemical potentials midway between those of the film's equilibria with its two neighbouring solids. In rev-vdW-DF2's tests of this slab with Cl, CO and an adatom, a finer k-mesh than the energies' moved an energy of adsorption by up to 0.03 eV (1.8%), a wider cell (where the site was the same) by 0.02 eV (1.3%), and more held layers by 0.03 eV (1.8%), where the percentages are of those energies' mean size.", "method": "Plane-wave PAW DFT in our DFT code. rev-vdW-DF2 made the structures and vibrations, from starts that learned potentials proposed, and r²SCAN+rVV10, optB88-vdW and RPBE are single points on those structures. optB88-vdW is close kin to rev-vdW-DF2, so their agreement shows little, and RPBE has no dispersion, so it binds large fragments too weakly. A star marks what is adsorbed. Each fragment is alone in its cell on a clean face, where a film that grows is crowded and rough. Energies are electronic, with no zero-point energy unless they say so. The slab is Co30Si60, with its lowest 54 atoms held, in a cell of 1.21 nm² by 27.5 Å, with a dipole correction. Its k-mesh is 2×2 shifted for structures and 3×3 shifted for energies, which are extrapolated from a Gaussian smearing of 0.2 eV. Each energy had a search for lower electronic states. rev-vdW-DF2's also tested for a magnet, and the other methods have spin only where it found one. Wavenumbers are with the slab held still, so by the reduced mass the stretch of a bond to one of its atoms is too low, by up to about half where that atom is much the lighter. Reactants and products are each at their lowest found, and apart, from runs that aren't among those timed here. Atoms count as bonded within 1.22 times the sum of their covalent radii plus 0.1 Å, and hollows of different stacking aren't told apart.", "search": "The learned potential PET-MAD began 18 scans and 40 guesses with the bonds half made, and refined the lowest, which it also tried at 24 other places. Another learned potential climbed from 32 copies of the lowest tops. DFT tried 4 of the lowest paths, and a lower one may exist. Moves between sites and conformers are taken to be faster than the step. One calculator jumped between all these structures, which is the likely cause of any warning on its trajectory's energy.", "known_errors": ["Against 15 barriers of small molecules on Ru, Rh, Ir and NiAl, derived from measurements (three are those of functionals that match molecular beams, one of them RPBE), the mean absolute error was 0.41 eV (46% of the mean size) in rev-vdW-DF2, 0.50 (55%) in r²SCAN+rVV10, 0.35 (39%) in optB88-vdW and 0.16 (18%) in RPBE. On average rev-vdW-DF2 put the 7 from the gas 0.56 eV (77%) too low, the 5 splittings on the surface 0.29 eV (31%) too low and the 3 recombinations 0.28 eV (22%) too high. In rev-vdW-DF2, 29 differences between them of over 0.2 eV (0.87 on average) were 58% off, and 86% had the right sign. So rev-vdW-DF2 missed our pass mark (0.2 eV and 25%, with differences under 50% off and 85% right in sign). RPBE met it. Trends between faces are barely tested. No measured case had a halogen, a precursor or a large ligand, or was on Mo or a silicide.", "In all 26 whole reactions that were checked against tabulated enthalpies (of metal halides, carbonyls and RuO₄), all four methods put the way from the gaseous precursor to the film too far uphill, by a mean 1.6 to 1.9 eV a molecule (47% to 57% of the mean size). Their spread doesn't show this error, and how it's shared among the steps is unknown.", "A random 162 steps were searched again on PET-MAD alone, about three times as hard and from another seed. In rev-vdW-DF2 its top was over 0.1 eV lower (about 14% of a typical barrier) in 24, and that much higher in 11. Only 10 of the lower ones were converged saddles that lead to the products, and those were at most 0.5 eV lower.", "As a test of the program alone, VASP made r²SCAN+rVV10 single points on the same structures for 1099 steps of smaller fragments without spin. Its barriers differed from our DFT code's by a mean 0.004 eV (0.6% of their mean size), and by at most 0.03."], "outcome": "The top is a saddle that was converged on DFT's forces, with a negative curvature along its mode. DFT relaxations from its two sides gave the structures before and after it. Those could stop at 0.05 eV/Å, so either may be a shelf and no true minimum.", "top_above_the_reactants_eV": {"rev-vdW-DF2": 1.18, "r²SCAN+rVV10": 1.22, "optB88-vdW": 1.28, "RPBE": 0.87, "range": "0.41 eV, 36% of their mean size (0.10 eV without RPBE)"}, "reaction_energy_eV": {"rev-vdW-DF2": -0.03, "r²SCAN+rVV10": -0.25, "optB88-vdW": 0.06, "RPBE": 0.19, "range": "0.44 eV, 332% of their mean size (0.31 eV without RPBE)", "signs": "differ"}, "rates": {"about": "By transition-state theory, at kT/h over the highest in free energy of the top and the two sides, with no tunnelling, diffusion or count of equivalent paths. Where two fragments meet, a constant is per site, and is to be multiplied by both coverages. The adsorbate's atoms vibrate harmonically on a rigid slab, with imaginary modes and those under 50 cm⁻¹ raised to that, which understates the entropy of what is loosely bound.", "°C": [200, 300, 400], "forward": {"rev-vdW-DF2_zero_point_change_to_the_top_eV": -0.21, "rev-vdW-DF2_prefactor_over_the_top_at_300_°C_per_s": "6.1e+13", "log10_rate_constant_per_s": {"rev-vdW-DF2": [3.4, 5.3, 6.6], "r²SCAN+rVV10": [2.9, 4.9, 6.3], "optB88-vdW": [2.3, 4.4, 5.9], "RPBE": [6.7, 8.0, 8.9], "range": [4.4, 3.6, 3.0], "range_without_RPBE": [1.1, 0.9, 0.7]}}, "backward": {"rev-vdW-DF2_zero_point_change_to_the_top_eV": -0.08, "rev-vdW-DF2_prefactor_over_the_top_at_300_°C_per_s": "2.5e+14", "log10_rate_constant_per_s": {"rev-vdW-DF2": [2.3, 4.5, 6.1], "r²SCAN+rVV10": [-0.5, 2.2, 4.1], "optB88-vdW": [2.2, 4.4, 6.0], "RPBE": [7.9, 9.1, 10.0], "range": [8.4, 6.9, 5.9], "range_without_RPBE": [2.8, 2.3, 2.0]}}}, "in_rev-vdW-DF2": {"apart": {"Co(tmeda)*": "Co to 4 Co and 6 Si", "Co(CH3N(CH2)CH2CH2N(CH3)CH3)*": "Co to 3 Co and 6 Si; C to 1 Si; N to 1 Co", "H*": "H to 1 Co and 1 Si"}, "along_the_path": {"before": {"eV_against_the_top_on_the_structures_mesh": -1.07, "parting_C2–H3_Å": 1.1, "bonded": "Co to 4 Co and 6 Si"}, "top": {"eV_against_the_top_on_the_structures_mesh": 0.0, "parting_C2–H3_Å": 1.56, "bonded": "Co to 4 Co and 6 Si; C to 1 Co; H to 1 Co"}, "after": {"eV_against_the_top_on_the_structures_mesh": -0.48, "parting_C2–H3_Å": 2.43, "bonded": "Co to 4 Co and 6 Si; C to 1 Co; H to 1 Co and 1 Si"}}, "at_the_top": {"bonds_to_the_slab_Å": {"Co1–Si(s)": [2.41, 2.41, 2.45, 2.46, 2.46, 2.57], "Co1–Co(s)": [2.56, 2.71, 2.72, 2.73], "C2–Co(s)": [2.12], "H3–Co(s)": [1.51]}, "own_bonds_Å": {"Co1–N6": 2.13, "C2–N6": 1.51, "N6–C7": 1.49, "N6–C11": 1.5, "C11–C14": 1.53, "C14–N17": 1.46, "N17–C18": 1.46, "N17–C22": 1.46}, "bader_charge_e": -0.03, "bader_charges_e": {"Co1": 0.05, "C2": 0.1, "N6": -0.88, "C7": 0.29, "C11": 0.28, "C14": 0.32, "N17": -0.95, "C18": 0.34, "C22": 0.33}, "work_function_eV": {"clean": 5.09, "with_it": 3.96}, "d_band_centre_of_the_bonded_atoms_when_clean_eV": -1.32, "largest_move_of_a_slab_atom_Å": 0.19, "wavenumbers_cm-1": "891i 28 55 57 89 106 123 127 146 190 219 243 248 256 291 313 327 331 355 396 412 440 459 534 598 761 769 797 868 935 941 1021 1031 1047 1056 1081 1109 1129 1140 1169 1205 1238 1255 1273 1286 1332 1355 1393 1394 1405 1411 1418 1425 1429 1431 1434 1444 1445 1458 1976 2804 2815 2830 2877 2904 2907 2913 2963 2972 2976 2980 3010 3015 3017 3051", "structure_Å": "Co1 0.00 0.00 0.16; C2 1.95 0.53 2.23; H3 2.91 1.49 1.47; H4 2.14 1.23 3.06; H5 2.49 -0.40 2.46; N6 0.46 0.24 2.23; C7 -0.24 1.38 2.88; H8 0.03 2.32 2.37; H9 -1.33 1.25 2.81; H10 0.04 1.44 3.94; C11 0.22 -0.99 3.06; H12 0.70 -0.82 4.04; H13 0.75 -1.81 2.56; C14 -1.25 -1.34 3.25; H15 -1.81 -0.99 2.36; H16 -1.36 -2.46 3.24; N17 -1.87 -0.76 4.44; C18 -1.49 -1.48 5.65; H19 -0.40 -1.48 5.77; H20 -1.94 -0.98 6.52; H21 -1.84 -2.54 5.63; C22 -3.32 -0.71 4.29; H23 -3.58 -0.09 3.42; H24 -3.77 -1.71 4.15; H25 -3.76 -0.25 5.19; Co(s) 0.54 -1.75 -1.85; Co(s) -0.67 1.70 -1.84; Si(s) 1.27 0.43 -1.90; Si(s) -1.39 -0.49 -1.93; Co(s) -2.57 -0.92 -0.02; Co(s) 2.42 0.85 0.19; Si(s) -0.76 -2.33 -0.03; Si(s) -2.06 1.30 -0.03; Si(s) 1.91 -1.45 -0.06; Si(s) 0.63 2.31 -0.11"}}, "run_times": ["a search for a fragment's poses with the learned potential PET-MAD (115 atoms): 1,523 s on 16 vCPUs (AMD EPYC).", "a search for a step's saddles with the learned potential PET-MAD (115 atoms): 1,454 s on 16 vCPUs (AMD EPYC).", "rev-vdW-DF2 search for a saddle and its ends in our DFT code, with the learned potential PET-MAD choosing the steps, 2 runs (115 atoms): 584 to 1,591 s each on 16 vCPUs (AMD EPYC, Intel Xeon).", "rev-vdW-DF2 relaxation of a slab in our DFT code (90 atoms): 25 s on 16 vCPUs (AMD EPYC).", "rev-vdW-DF2 single point on a slab in our DFT code, with a search for lower electronic states, 3 runs (90 to 115 atoms): 54 to 682 s each on 16 vCPUs (Intel Xeon).", "r²SCAN+rVV10 single point on a slab in our DFT code, with a search for lower electronic states, 2 runs (90 to 115 atoms): 262 to 359 s each on 16 vCPUs (Intel Xeon).", "optB88-vdW single point on a slab in our DFT code, with a search for lower electronic states, 2 runs (90 to 115 atoms): 53 to 86 s each on 16 vCPUs (AMD EPYC).", "RPBE single point on a slab in our DFT code, with a search for lower electronic states, 2 runs (90 to 115 atoms): 43 to 65 s each on 16 vCPUs (AMD EPYC).", "searches for saddles and their ends with a learned potential, and not DFT (115 atoms): 17 s on one shared H100.", "rev-vdW-DF2 force constants of an adsorbate by finite differences in our DFT code, 5 runs (115 atoms): 444 to 850 s each on 16 vCPUs (AMD EPYC, Intel Xeon)."]}